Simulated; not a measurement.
{"material": "amorphous Al₀.₉P₀.₁O₁.₆ on GaN", "family": "amorphous insulators on GaN and silicon carbide", "design": {"channel": "GaN", "host": "Al", "guest": "P", "share": 0.1, "nitrogen": 0}, "what": "one periodic stack of amorphous Al₀.₉P₀.₁O₁.₆ and GaN(0001), with two interfaces", "formula": "Al45Ga120H18N120O89P5", "method": "Quenched from the melt with the learned potential PET-MAD, and partly relaxed in r²SCAN with the channel's inner planes held. The barriers use this stack's line-up, HSE06 edges for the channel, and dielectric-dependent PBE0 edges for the vibrating glass. The channel is two mirrored halves, whose backs are capped with hydrogen and face each other across a gap.", "check_against_measurements": {"summary": "Barriers for holes were compared with 18 photoemission values from three groups, mostly of simple oxides on GaN. A change of insulator within one group's values was 0.63 eV off, against 1.03 eV for predicting no change, but among the metal oxides alone it was hardly better than predicting no change. Barriers for electrons failed the same check (1.6 eV off, no better than no change), and oxynitrides, the interface's own dipole and the other properties are unchecked.", "properties": {"barrier for holes": {"bar": "missed, with an error in a change of 0.63 eV, where 0.5 was allowed and predicting no change gives 1.03", "least_change_taken_as_resolved": "0.65 eV"}}, "failed": {"barrier for electrons": "an error in a change of 1.63 eV, against a bar of 0.50 and 1.60 for predicting no change"}}, "known_limit": "Against 12 measured cases on GaN and SiC, ten of this method's conduction edges were within about 0.8 eV, as often high as low. MgO's was about 3 eV too low, and that of an oxide of Al and Ti 1.5 eV too high. So a change in the barrier for electrons between insulators was no better than predicting none.", "caveats": ["By our own rule, a cell is partly crystallised if its cations' strongest Bragg peak is over half a perfect crystal's. Glassy ones have 0.15 to 0.4 of it, and some lie between.", "The hybrid's gaps of these glasses can miss those of real films by about 2 eV either way. Silica's is 9.9 eV against a measured 8.9 (Afanas'ev and Stesmans, 2000), and MgO's barriers on GaN are 2.3 eV for holes and 0.1 for electrons, against a measured 1.2 and 2.8 (Supardan and colleagues, 2019)."], "against_photoemission": "This very pair wasn't compared. In the check's Al₂O₃ on GaN, the insulator's conduction edge over the channel's valence edge is 0.13 eV above the median of 3 series of measurements (whose values span 0.8 eV), and the barrier for holes is within 0.1 eV of the median of 2 series of measurements (whose values span 0.8 eV). This design may miss by another amount.", "quench_ps": 14.1, "partly_crystallised": false, "strongest_bragg_peak_of_the_cations": 0.292, "barriers_ev": {"electrons": 2.325, "holes": 2.102}, "r2scan_gap_at_one_k_point_ev": 1.872, "largest_force_left_ev_angstrom": 0.101, "structure_from_learned_potential": {"lattice_angstrom": [[9.567, 5.524, 0.0], [-9.567, 5.524, 0.0], [0.0, 0.0, 45.576]], "sites_fractional": [["Ga", 0.0011, 0.5005, 0.6127], ["Ga", 0.1711, 0.8335, 0.6175], ["Ga", 0.9966, 0.993, 0.6176], ["Ga", 0.1638, 0.3327, 0.6157], ["Ga", 0.3315, 0.6649, 0.6111], ["Ga", 0.3262, 0.1621, 0.6149], ["Ga", 0.4906, 0.4918, 0.6197], ["Ga", 0.6642, 0.8292, 0.6154], ["Ga", 0.4999, 0.9951, 0.6148], ["Ga", 0.6668, 0.3346, 0.615], ["Ga", 0.8308, 0.6611, 0.6144], ["Ga", 0.8346, 0.1674, 0.6146], ["N", 0.1678, 0.6719, 0.5996], ["N", 0.3348, 0.9999, 0.6015], ["N", 0.1573, 0.1624, 0.6015], ["N", 0.3315, 0.4953, 0.6007], ["N", 0.5023, 0.8315, 0.6], ["N", 0.4962, 0.3299, 0.6025], ["N", 0.6599, 0.6596, 0.6029], ["N", 0.8317, 0.9964, 0.6026], ["N", 0.6661, 0.1658, 0.6024], ["N", 0.8324, 0.4976, 0.6], ["N", 0.0008, 0.8293, 0.6025], ["N", 0.999, 0.3305, 0.6003], ["Ga", 0.1667, 0.6684, 0.5578], ["Ga", 0.3331, 0.9997, 0.5588], ["Ga", 0.1648, 0.1661, 0.5589], ["Ga", 0.3337, 0.4984, 0.5585], ["Ga", 0.501, 0.8335, 0.5578], ["Ga", 0.4993, 0.3335, 0.5594], ["Ga", 0.6646, 0.6648, 0.5595], ["Ga", 0.8337, 0.9993, 0.5592], ["Ga", 0.6666, 0.1668, 0.5589], ["Ga", 0.8332, 0.4998, 0.5579], ["Ga", 0.0008, 0.8331, 0.5593], ["Ga", 0.0006, 0.3329, 0.5581], ["N", 0.0, 0.5, 0.5446], ["N", 0.1667, 0.8333, 0.5446], ["N", 0.0, 0.0, 0.5446], ["N", 0.1667, 0.3333, 0.5446], ["N", 0.3333, 0.6667, 0.5446], ["N", 0.3333, 0.1667, 0.5446], ["N", 0.5, 0.5, 0.5446], ["N", 0.6667, 0.8333, 0.5446], ["N", 0.5, 0.0, 0.5446], ["N", 0.6667, 0.3333, 0.5446], ["N", 0.8333, 0.6667, 0.5446], ["N", 0.8333, 0.1667, 0.5446], ["Ga", 0.0, 0.5, 0.5016], ["Ga", 0.1667, 0.8333, 0.5016], ["Ga", 0.0, 0.0, 0.5016], ["Ga", 0.1667, 0.3333, 0.5016], ["Ga", 0.3333, 0.6667, 0.5016], ["Ga", 0.3333, 0.1667, 0.5016], ["Ga", 0.5, 0.5, 0.5016], ["Ga", 0.6667, 0.8333, 0.5016], ["Ga", 0.5, 0.0, 0.5016], ["Ga", 0.6667, 0.3333, 0.5016], ["Ga", 0.8333, 0.6667, 0.5016], ["Ga", 0.8333, 0.1667, 0.5016], ["N", 0.1667, 0.6667, 0.4876], ["N", 0.3333, 1.0, 0.4876], ["N", 0.1667, 0.1667, 0.4876], ["N", 0.3333, 0.5, 0.4876], ["N", 0.5, 0.8333, 0.4876], ["N", 0.5, 0.3333, 0.4876], ["N", 0.6667, 0.6667, 0.4876], ["N", 0.8333, 1.0, 0.4876], ["N", 0.6667, 0.1667, 0.4876], ["N", 0.8333, 0.5, 0.4876], ["N", 0.0, 0.8333, 0.4876], ["N", 1.0, 0.3333, 0.4876], ["Ga", 0.1667, 0.6667, 0.4447], ["Ga", 0.3333, 1.0, 0.4447], ["Ga", 0.1667, 0.1667, 0.4447], ["Ga", 0.3333, 0.5, 0.4447], ["Ga", 0.5, 0.8333, 0.4447], ["Ga", 0.5, 0.3333, 0.4447], ["Ga", 0.6667, 0.6667, 0.4447], ["Ga", 0.8333, 1.0, 0.4447], ["Ga", 0.6667, 0.1667, 0.4447], ["Ga", 0.8333, 0.5, 0.4447], ["Ga", 0.0, 0.8333, 0.4447], ["Ga", 1.0, 0.3333, 0.4447], ["N", 0.0, 0.5, 0.4306], ["N", 0.1667, 0.8333, 0.4306], ["N", 0.0, 0.0, 0.4306], ["N", 0.1667, 0.3333, 0.4306], ["N", 0.3333, 0.6667, 0.4306], ["N", 0.3333, 0.1667, 0.4306], ["N", 0.5, 0.5, 0.4306], ["N", 0.6667, 0.8333, 0.4306], ["N", 0.5, 0.0, 0.4306], ["N", 0.6667, 0.3333, 0.4306], ["N", 0.8333, 0.6667, 0.4306], ["N", 0.8333, 0.1667, 0.4306], ["Ga", 0.0, 0.5, 0.3877], ["Ga", 0.1667, 0.8333, 0.3877], ["Ga", 0.0, 0.0, 0.3877], ["Ga", 0.1667, 0.3333, 0.3877], ["Ga", 0.3333, 0.6667, 0.3877], ["Ga", 0.3333, 0.1667, 0.3877], ["Ga", 0.5, 0.5, 0.3877], ["Ga", 0.6667, 0.8333, 0.3877], ["Ga", 0.5, 0.0, 0.3877], ["Ga", 0.6667, 0.3333, 0.3877], ["Ga", 0.8333, 0.6667, 0.3877], ["Ga", 0.8333, 0.1667, 0.3877], ["N", 0.1667, 0.6667, 0.3736], ["N", 0.3333, 1.0, 0.3736], ["N", 0.1667, 0.1667, 0.3736], ["N", 0.3333, 0.5, 0.3736], ["N", 0.5, 0.8333, 0.3736], ["N", 0.5, 0.3333, 0.3736], ["N", 0.6667, 0.6667, 0.3736], ["N", 0.8333, 1.0, 0.3736], ["N", 0.6667, 0.1667, 0.3736], ["N", 0.8333, 0.5, 0.3736], ["N", 0.0, 0.8333, 0.3736], ["N", 1.0, 0.3333, 0.3736], ["H", 0.3333, 1.0, 0.3513], ["H", 0.1667, 0.1667, 0.3513], ["H", 0.3333, 0.5, 0.3513], ["H", 0.5, 0.8333, 0.3513], ["H", 0.6667, 0.6667, 0.3513], ["H", 0.6667, 0.1667, 0.3513], ["H", 0.8333, 0.5, 0.3513], ["H", 0.0, 0.8333, 0.3513], ["H", 1.0, 0.3333, 0.3513], ["Ga", 0.0019, 0.5004, 0.0016], ["Ga", 0.1701, 0.8303, 0.9988], ["Ga", 0.0028, 0.0059, 0.0007], ["Ga", 0.1676, 0.3312, 0.0008], ["Ga", 0.3309, 0.6585, 0.999], ["Ga", 0.3286, 0.1594, 0.001], ["Ga", 0.5005, 0.501, 0.0011], ["Ga", 0.669, 0.8275, 0.9998], ["Ga", 0.4971, 0.9965, 0.0009], ["Ga", 0.67, 0.3327, 0.001], ["Ga", 0.8326, 0.6638, 0.0007], ["Ga", 0.8275, 0.1609, 0.0003], ["N", 0.1691, 0.6655, 0.0146], ["N", 0.3316, 0.9953, 0.0151], ["N", 0.1683, 0.1671, 0.0159], ["N", 0.3334, 0.4976, 0.0152], ["N", 0.5, 0.8284, 0.0119], ["N", 0.4997, 0.3304, 0.0122], ["N", 0.6685, 0.6642, 0.0153], ["N", 0.8305, 0.9965, 0.0148], ["N", 0.664, 0.1643, 0.0148], ["N", 0.8339, 0.4986, 0.015], ["N", 0.0019, 0.8336, 0.0117], ["N", 0.997, 0.3292, 0.0128], ["Ga", 0.1677, 0.6672, 0.057], ["Ga", 0.3328, 0.9991, 0.0573], ["Ga", 0.1669, 0.1669, 0.0577], ["Ga", 0.3333, 0.5, 0.0573], ["Ga", 0.5, 0.8322, 0.0562], ["Ga", 0.4998, 0.3329, 0.0565], ["Ga", 0.6671, 0.6667, 0.0575], ["Ga", 0.8329, 0.9995, 0.0571], ["Ga", 0.6664, 0.1663, 0.0573], ["Ga", 0.8334, 0.5, 0.0575], ["Ga", 0.0009, 0.8337, 0.0562], ["Ga", 0.9997, 0.3325, 0.0567], ["N", 0.0, 0.5, 0.071], ["N", 0.1667, 0.8333, 0.071], ["N", 0.0, 0.0, 0.071], ["N", 0.1667, 0.3333, 0.071], ["N", 0.3333, 0.6667, 0.071], ["N", 0.3333, 0.1667, 0.071], ["N", 0.5, 0.5, 0.071], ["N", 0.6667, 0.8333, 0.071], ["N", 0.5, 0.0, 0.071], ["N", 0.6667, 0.3333, 0.071], ["N", 0.8333, 0.6667, 0.071], ["N", 0.8333, 0.1667, 0.071], ["Ga", 0.0, 0.5, 0.114], ["Ga", 0.1667, 0.8333, 0.114], ["Ga", 0.0, 0.0, 0.114], ["Ga", 0.1667, 0.3333, 0.114], ["Ga", 0.3333, 0.6667, 0.114], ["Ga", 0.3333, 0.1667, 0.114], ["Ga", 0.5, 0.5, 0.114], ["Ga", 0.6667, 0.8333, 0.114], ["Ga", 0.5, 0.0, 0.114], ["Ga", 0.6667, 0.3333, 0.114], ["Ga", 0.8333, 0.6667, 0.114], ["Ga", 0.8333, 0.1667, 0.114], ["N", 0.1667, 0.6667, 0.128], ["N", 0.3333, 1.0, 0.128], ["N", 0.1667, 0.1667, 0.128], ["N", 0.3333, 0.5, 0.128], ["N", 0.5, 0.8333, 0.128], ["N", 0.5, 0.3333, 0.128], ["N", 0.6667, 0.6667, 0.128], ["N", 0.8333, 1.0, 0.128], ["N", 0.6667, 0.1667, 0.128], ["N", 0.8333, 0.5, 0.128], ["N", 0.0, 0.8333, 0.128], ["N", 1.0, 0.3333, 0.128], ["Ga", 0.1667, 0.6667, 0.171], ["Ga", 0.3333, 1.0, 0.171], ["Ga", 0.1667, 0.1667, 0.171], ["Ga", 0.3333, 0.5, 0.171], ["Ga", 0.5, 0.8333, 0.171], ["Ga", 0.5, 0.3333, 0.171], ["Ga", 0.6667, 0.6667, 0.171], ["Ga", 0.8333, 1.0, 0.171], ["Ga", 0.6667, 0.1667, 0.171], ["Ga", 0.8333, 0.5, 0.171], ["Ga", 0.0, 0.8333, 0.171], ["Ga", 1.0, 0.3333, 0.171], ["N", 0.0, 0.5, 0.185], ["N", 0.1667, 0.8333, 0.185], ["N", 0.0, 0.0, 0.185], ["N", 0.1667, 0.3333, 0.185], ["N", 0.3333, 0.6667, 0.185], ["N", 0.3333, 0.1667, 0.185], ["N", 0.5, 0.5, 0.185], ["N", 0.6667, 0.8333, 0.185], ["N", 0.5, 0.0, 0.185], ["N", 0.6667, 0.3333, 0.185], ["N", 0.8333, 0.6667, 0.185], ["N", 0.8333, 0.1667, 0.185], ["Ga", 0.0, 0.5, 0.2279], ["Ga", 0.1667, 0.8333, 0.2279], ["Ga", 0.0, 0.0, 0.2279], ["Ga", 0.1667, 0.3333, 0.2279], ["Ga", 0.3333, 0.6667, 0.2279], ["Ga", 0.3333, 0.1667, 0.2279], ["Ga", 0.5, 0.5, 0.2279], ["Ga", 0.6667, 0.8333, 0.2279], ["Ga", 0.5, 0.0, 0.2279], ["Ga", 0.6667, 0.3333, 0.2279], ["Ga", 0.8333, 0.6667, 0.2279], ["Ga", 0.8333, 0.1667, 0.2279], ["N", 0.1667, 0.6667, 0.242], ["N", 0.3333, 1.0, 0.242], ["N", 0.1667, 0.1667, 0.242], ["N", 0.3333, 0.5, 0.242], ["N", 0.5, 0.8333, 0.242], ["N", 0.5, 0.3333, 0.242], ["N", 0.6667, 0.6667, 0.242], ["N", 0.8333, 1.0, 0.242], ["N", 0.6667, 0.1667, 0.242], ["N", 0.8333, 0.5, 0.242], ["N", 0.0, 0.8333, 0.242], ["N", 1.0, 0.3333, 0.242], ["H", 0.3333, 1.0, 0.2644], ["H", 0.1667, 0.1667, 0.2644], ["H", 0.3333, 0.5, 0.2644], ["H", 0.5, 0.8333, 0.2644], ["H", 0.6667, 0.6667, 0.2644], ["H", 0.6667, 0.1667, 0.2644], ["H", 0.8333, 0.5, 0.2644], ["H", 0.0, 0.8333, 0.2644], ["H", 1.0, 0.3333, 0.2644], ["O", 0.8389, 0.0211, 0.9095], ["Al", 0.5048, 0.5098, 0.6988], ["O", 0.6933, 0.8351, 0.7557], ["Al", 0.3338, 0.673, 0.7207], ["O", 0.4131, 0.8396, 0.7015], ["Al", 0.5071, 0.0391, 0.8219], ["O", 0.3829, 0.333, 0.7085], ["Al", 0.5725, 0.8916, 0.7688], ["O", 0.4767, 0.1706, 0.921], ["O", 0.3319, 0.3328, 0.921], ["O", 0.0622, 0.8321, 0.7056], ["Al", 0.0825, 0.9801, 0.8817], ["Al", 0.4969, 0.0358, 0.895], ["O", 0.8457, 0.0399, 0.6994], ["Al", 0.2814, 0.2843, 0.6743], ["Al", 0.6744, 0.6541, 0.941], ["Al", 0.7662, 0.0708, 0.8207], ["O", 0.5661, 0.5829, 0.7382], ["O", 0.2744, 0.1082, 0.9624], ["Al", 0.9475, 0.5164, 0.7672], ["O", 0.5836, 0.9398, 0.8063], ["O", 0.7889, 0.7546, 0.9079], ["Al", 0.7159, 0.2118, 0.7386], ["O", 0.6544, 0.4917, 0.6964], ["Al", 0.2494, 0.0357, 0.7815], ["Al", 0.2696, 0.6103, 0.7776], ["O", 0.275, 0.144, 0.7516], ["Al", 0.2654, 0.64, 0.8396], ["Al", 0.051, 0.3098, 0.8512], ["O", 0.4856, 0.5021, 0.8562], ["O", 0.5022, 0.2976, 0.869], ["O", 0.7603, 0.7711, 0.7082], ["Al", 0.1192, 0.1231, 0.7352], ["O", 0.2075, 0.7695, 0.8364], ["O", 0.1102, 0.6078, 0.7882], ["P", 0.7057, 0.714, 0.7392], ["O", 0.7975, 0.6199, 0.9604], ["O", 0.7432, 0.193, 0.701], ["O", 0.9501, 0.3042, 0.8838], ["O", 0.6331, 0.4411, 0.824], ["Al", 0.8435, 0.4998, 0.945], ["O", 0.9988, 0.6392, 0.7401], ["Al", 0.149, 0.988, 0.6786], ["O", 0.5314, 0.8875, 0.9074], ["O", 0.4507, 0.4478, 0.659], ["O", 0.1279, 0.4903, 0.8538], ["O", 0.2034, 0.8714, 0.6581], ["P", 0.5011, 0.3841, 0.8421], ["Al", 0.8922, 0.6828, 0.8912], ["Al", 0.8654, 0.0224, 0.7608], ["O", 0.2092, 0.5007, 0.7463], ["O", 0.7721, 0.1163, 0.9604], ["Al", 0.1094, 0.7551, 0.8042], ["O", 0.6925, 0.3644, 0.655], ["Al", 0.8097, 0.1416, 0.8895], ["O", 0.1833, 0.3607, 0.6572], ["P", 0.4806, 0.7494, 0.8922], ["O", 0.2928, 0.6135, 0.9592], ["Al", 0.004, 0.4904, 0.8828], ["O", 0.679, 0.183, 0.8247], ["O", 0.933, 0.9269, 0.8577], ["O", 0.7629, 0.0292, 0.8588], ["Al", 0.8173, 0.8901, 0.6787], ["O", 0.1282, 0.0461, 0.807], ["O", 0.0637, 0.807, 0.8839], ["O", 0.338, 0.0552, 0.6996], ["O", 0.6119, 0.7608, 0.8748], ["Al", 0.8309, 0.3462, 0.8233], ["O", 0.4025, 0.7569, 0.7569], ["O", 0.3833, 0.0374, 0.7998], ["O", 0.3783, 0.2924, 0.8222], ["O", 0.8814, 0.5166, 0.6908], ["Al", 0.4847, 0.7834, 0.6716], ["O", 0.5097, 0.5485, 0.9619], ["O", 0.6764, 0.1531, 0.9063], ["O", 0.7131, 0.335, 0.9597], ["Al", 0.3267, 0.0009, 0.9414], ["O", 0.9722, 0.9414, 0.6579], ["Al", 0.4739, 0.3206, 0.9071], ["O", 0.8553, 0.9887, 0.8011], ["P", 0.8631, 0.1802, 0.6879], ["O", 0.1285, 0.2124, 0.8555], ["Al", 0.415, 0.1996, 0.7242], ["O", 0.8614, 0.1758, 0.6549], ["Al", 0.0396, 0.6567, 0.702], ["Al", 0.045, 0.3519, 0.737], ["Al", 0.1819, 0.1813, 0.9417], ["Al", 0.2518, 0.8873, 0.8683], ["O", 0.4409, 0.6323, 0.698], ["Al", 0.1758, 0.5174, 0.6669], ["Al", 0.1687, 0.6538, 0.9427], ["O", 0.0246, 0.1971, 0.7522], ["O", 0.334, 0.6615, 0.6512], ["Al", 0.9552, 0.9191, 0.8183], ["O", 0.7161, 0.8258, 0.9596], ["O", 0.4949, 0.9546, 0.6541], ["O", 0.9819, 0.9601, 0.748], ["O", 0.1165, 0.0586, 0.9143], ["O", 0.8871, 0.4786, 0.8511], ["O", 0.3168, 0.9253, 0.906], ["O", 0.718, 0.066, 0.7573], ["Al", 0.2242, 0.158, 0.8362], ["O", 0.1386, 0.5949, 0.9075], ["O", 0.4888, 0.0294, 0.9612], ["Al", 0.6249, 0.6032, 0.8805], ["O", 0.4468, 0.9942, 0.8583], ["O", 0.2026, 0.3372, 0.9614], ["O", 0.8017, 0.6315, 0.6545], ["O", 0.2696, 0.1436, 0.6531], ["O", 0.0002, 0.0674, 0.9631], ["O", 0.3409, 0.6101, 0.8103], ["O", 0.776, 0.6368, 0.8611], ["Al", 0.8336, 0.0011, 0.9473], ["Al", 0.3471, 0.4874, 0.9415], ["O", 0.0359, 0.5134, 0.6506], ["O", 0.8934, 0.3537, 0.7506], ["Al", 0.0007, 0.8059, 0.7438], ["O", 0.947, 0.7478, 0.8155], ["O", 0.4466, 0.6259, 0.9125], ["O", 0.0036, 0.5384, 0.9617], ["O", 0.567, 0.2215, 0.7401], ["O", 0.3711, 0.722, 0.8699], ["O", 0.9271, 0.2559, 0.8219], ["O", 0.8402, 0.4727, 0.7977], ["O", 0.1709, 0.6069, 0.7001], ["O", 0.6579, 0.8278, 0.6577], ["O", 0.2288, 0.0337, 0.8591], ["P", 0.7562, 0.4987, 0.6735], ["Al", 0.8159, 0.57, 0.8289], ["Al", 0.6441, 0.1645, 0.9443], ["O", 0.8795, 0.5315, 0.9077], ["Al", 0.367, 0.9409, 0.6791], ["O", 0.6076, 0.5025, 0.9127], ["O", 0.8169, 0.7002, 0.7561], ["O", 0.1364, 0.859, 0.7725], ["Al", 0.7902, 0.9, 0.8799], ["O", 0.1395, 0.1314, 0.6976], ["O", 0.0021, 0.3044, 0.6998], ["O", 0.2075, 0.8237, 0.9586]]}, "structure_after_r2scan": {"lattice_angstrom": [[9.567, 5.524, 0.0], [-9.567, 5.524, 0.0], [0.0, 0.0, 45.576]], "sites_fractional": [["Ga", 0.0045, 0.5029, 0.613], ["Ga", 0.1737, 0.8354, 0.6176], ["Ga", 0.9989, 0.9948, 0.6178], ["Ga", 0.1664, 0.3346, 0.616], ["Ga", 0.3348, 0.6668, 0.6113], ["Ga", 0.3289, 0.1641, 0.615], ["Ga", 0.4934, 0.4935, 0.6198], ["Ga", 0.667, 0.8315, 0.6156], ["Ga", 0.5022, 0.9971, 0.6151], ["Ga", 0.6699, 0.337, 0.6153], ["Ga", 0.8335, 0.6631, 0.6147], ["Ga", 0.8372, 0.17, 0.6152], ["N", 0.1713, 0.6741, 0.5998], ["N", 0.337, 0.0016, 0.6016], ["N", 0.1597, 0.1643, 0.6017], ["N", 0.334, 0.4968, 0.6009], ["N", 0.5051, 0.8336, 0.6002], ["N", 0.4992, 0.3318, 0.6026], ["N", 0.6629, 0.6619, 0.6031], ["N", 0.8342, 0.9991, 0.6029], ["N", 0.6688, 0.1679, 0.6027], ["N", 0.8354, 0.4998, 0.6002], ["N", 0.0032, 0.8313, 0.6027], ["N", 0.0014, 0.3322, 0.6006], ["Ga", 0.167, 0.6686, 0.558], ["Ga", 0.3333, 0.9998, 0.559], ["Ga", 0.1648, 0.1663, 0.5591], ["Ga", 0.3338, 0.4985, 0.5587], ["Ga", 0.5012, 0.8337, 0.558], ["Ga", 0.4995, 0.3337, 0.5596], ["Ga", 0.6647, 0.6649, 0.5596], ["Ga", 0.8339, 0.9996, 0.5594], ["Ga", 0.6668, 0.167, 0.5592], ["Ga", 0.8335, 0.5, 0.5581], ["Ga", 0.0011, 0.8332, 0.5595], ["Ga", 0.0009, 0.333, 0.5584], ["N", 0.0, 0.5, 0.5446], ["N", 0.1667, 0.8333, 0.5446], ["N", 0.0, 0.0, 0.5446], ["N", 0.1667, 0.3333, 0.5446], ["N", 0.3333, 0.6667, 0.5446], ["N", 0.3333, 0.1667, 0.5446], ["N", 0.5, 0.5, 0.5446], ["N", 0.6667, 0.8333, 0.5446], ["N", 0.5, 0.0, 0.5446], ["N", 0.6667, 0.3333, 0.5446], ["N", 0.8333, 0.6667, 0.5446], ["N", 0.8333, 0.1667, 0.5446], ["Ga", 0.0, 0.5, 0.5016], ["Ga", 0.1667, 0.8333, 0.5016], ["Ga", 0.0, 0.0, 0.5016], ["Ga", 0.1667, 0.3333, 0.5016], ["Ga", 0.3333, 0.6667, 0.5016], ["Ga", 0.3333, 0.1667, 0.5016], ["Ga", 0.5, 0.5, 0.5016], ["Ga", 0.6667, 0.8333, 0.5016], ["Ga", 0.5, 0.0, 0.5016], ["Ga", 0.6667, 0.3333, 0.5016], ["Ga", 0.8333, 0.6667, 0.5016], ["Ga", 0.8333, 0.1667, 0.5016], ["N", 0.1667, 0.6667, 0.4876], ["N", 0.3333, 1.0, 0.4876], ["N", 0.1667, 0.1667, 0.4876], ["N", 0.3333, 0.5, 0.4876], ["N", 0.5, 0.8333, 0.4876], ["N", 0.5, 0.3333, 0.4876], ["N", 0.6667, 0.6667, 0.4876], ["N", 0.8333, 1.0, 0.4876], ["N", 0.6667, 0.1667, 0.4876], ["N", 0.8333, 0.5, 0.4876], ["N", 0.0, 0.8333, 0.4876], ["N", 1.0, 0.3333, 0.4876], ["Ga", 0.1667, 0.6667, 0.4447], ["Ga", 0.3333, 1.0, 0.4447], ["Ga", 0.1667, 0.1667, 0.4447], ["Ga", 0.3333, 0.5, 0.4447], ["Ga", 0.5, 0.8333, 0.4447], ["Ga", 0.5, 0.3333, 0.4447], ["Ga", 0.6667, 0.6667, 0.4447], ["Ga", 0.8333, 1.0, 0.4447], ["Ga", 0.6667, 0.1667, 0.4447], ["Ga", 0.8333, 0.5, 0.4447], ["Ga", 0.0, 0.8333, 0.4447], ["Ga", 1.0, 0.3333, 0.4447], ["N", 0.0, 0.5, 0.4306], ["N", 0.1667, 0.8333, 0.4306], ["N", 0.0, 0.0, 0.4306], ["N", 0.1667, 0.3333, 0.4306], ["N", 0.3333, 0.6667, 0.4306], ["N", 0.3333, 0.1667, 0.4306], ["N", 0.5, 0.5, 0.4306], ["N", 0.6667, 0.8333, 0.4306], ["N", 0.5, 0.0, 0.4306], ["N", 0.6667, 0.3333, 0.4306], ["N", 0.8333, 0.6667, 0.4306], ["N", 0.8333, 0.1667, 0.4306], ["Ga", 0.0, 0.5, 0.3877], ["Ga", 0.1667, 0.8333, 0.3877], ["Ga", 0.0, 0.0, 0.3877], ["Ga", 0.1667, 0.3333, 0.3877], ["Ga", 0.3333, 0.6667, 0.3877], ["Ga", 0.3333, 0.1667, 0.3877], ["Ga", 0.5, 0.5, 0.3877], ["Ga", 0.6667, 0.8333, 0.3877], ["Ga", 0.5, 0.0, 0.3877], ["Ga", 0.6667, 0.3333, 0.3877], ["Ga", 0.8333, 0.6667, 0.3877], ["Ga", 0.8333, 0.1667, 0.3877], ["N", 0.1667, 0.6667, 0.3736], ["N", 0.3333, 1.0, 0.3736], ["N", 0.1667, 0.1667, 0.3736], ["N", 0.3333, 0.5, 0.3736], ["N", 0.5, 0.8333, 0.3736], ["N", 0.5, 0.3333, 0.3736], ["N", 0.6667, 0.6667, 0.3736], ["N", 0.8333, 1.0, 0.3736], ["N", 0.6667, 0.1667, 0.3736], ["N", 0.8333, 0.5, 0.3736], ["N", 0.0, 0.8333, 0.3736], ["N", 1.0, 0.3333, 0.3736], ["H", 0.3333, 1.0, 0.3513], ["H", 0.1667, 0.1667, 0.3513], ["H", 0.3333, 0.5, 0.3513], ["H", 0.5, 0.8333, 0.3513], ["H", 0.6667, 0.6667, 0.3513], ["H", 0.6667, 0.1667, 0.3513], ["H", 0.8333, 0.5, 0.3513], ["H", 0.0, 0.8333, 0.3513], ["H", 1.0, 0.3333, 0.3513], ["Ga", 0.0017, 0.5043, 0.0012], ["Ga", 0.1701, 0.8341, 0.9986], ["Ga", 0.0025, 0.0095, 0.0002], ["Ga", 0.1672, 0.3346, 0.0004], ["Ga", 0.3303, 0.6618, 0.9988], ["Ga", 0.328, 0.1629, 0.0008], ["Ga", 0.4998, 0.5048, 0.0007], ["Ga", 0.6684, 0.8309, 0.9995], ["Ga", 0.4969, 0.0004, 0.0005], ["Ga", 0.67, 0.3362, 0.0008], ["Ga", 0.8318, 0.6671, 0.0005], ["Ga", 0.8271, 0.1642, 0.0], ["N", 0.1687, 0.6688, 0.0145], ["N", 0.3315, 0.9987, 0.015], ["N", 0.1676, 0.1702, 0.0156], ["N", 0.3329, 0.5008, 0.0151], ["N", 0.4995, 0.8318, 0.0118], ["N", 0.4997, 0.3342, 0.0121], ["N", 0.6679, 0.6676, 0.0151], ["N", 0.8304, 0.9998, 0.0146], ["N", 0.6639, 0.1677, 0.0147], ["N", 0.8339, 0.5022, 0.0149], ["N", 0.0015, 0.837, 0.0116], ["N", 0.9967, 0.3329, 0.0126], ["Ga", 0.1677, 0.6675, 0.0569], ["Ga", 0.3328, 0.9993, 0.0572], ["Ga", 0.1669, 0.1672, 0.0575], ["Ga", 0.3332, 0.5003, 0.0572], ["Ga", 0.4999, 0.8324, 0.056], ["Ga", 0.4998, 0.3331, 0.0564], ["Ga", 0.667, 0.667, 0.0573], ["Ga", 0.8328, 0.9997, 0.057], ["Ga", 0.6664, 0.1665, 0.0572], ["Ga", 0.8334, 0.5003, 0.0574], ["Ga", 0.0008, 0.8339, 0.056], ["Ga", 0.9996, 0.3327, 0.0565], ["N", 0.0, 0.5, 0.071], ["N", 0.1667, 0.8333, 0.071], ["N", 0.0, 0.0, 0.071], ["N", 0.1667, 0.3333, 0.071], ["N", 0.3333, 0.6667, 0.071], ["N", 0.3333, 0.1667, 0.071], ["N", 0.5, 0.5, 0.071], ["N", 0.6667, 0.8333, 0.071], ["N", 0.5, 0.0, 0.071], ["N", 0.6667, 0.3333, 0.071], ["N", 0.8333, 0.6667, 0.071], ["N", 0.8333, 0.1667, 0.071], ["Ga", 0.0, 0.5, 0.114], ["Ga", 0.1667, 0.8333, 0.114], ["Ga", 0.0, 0.0, 0.114], ["Ga", 0.1667, 0.3333, 0.114], ["Ga", 0.3333, 0.6667, 0.114], ["Ga", 0.3333, 0.1667, 0.114], ["Ga", 0.5, 0.5, 0.114], ["Ga", 0.6667, 0.8333, 0.114], ["Ga", 0.5, 0.0, 0.114], ["Ga", 0.6667, 0.3333, 0.114], ["Ga", 0.8333, 0.6667, 0.114], ["Ga", 0.8333, 0.1667, 0.114], ["N", 0.1667, 0.6667, 0.128], ["N", 0.3333, 1.0, 0.128], ["N", 0.1667, 0.1667, 0.128], ["N", 0.3333, 0.5, 0.128], ["N", 0.5, 0.8333, 0.128], ["N", 0.5, 0.3333, 0.128], ["N", 0.6667, 0.6667, 0.128], ["N", 0.8333, 1.0, 0.128], ["N", 0.6667, 0.1667, 0.128], ["N", 0.8333, 0.5, 0.128], ["N", 0.0, 0.8333, 0.128], ["N", 1.0, 0.3333, 0.128], ["Ga", 0.1667, 0.6667, 0.171], ["Ga", 0.3333, 1.0, 0.171], ["Ga", 0.1667, 0.1667, 0.171], ["Ga", 0.3333, 0.5, 0.171], ["Ga", 0.5, 0.8333, 0.171], ["Ga", 0.5, 0.3333, 0.171], ["Ga", 0.6667, 0.6667, 0.171], ["Ga", 0.8333, 1.0, 0.171], ["Ga", 0.6667, 0.1667, 0.171], ["Ga", 0.8333, 0.5, 0.171], ["Ga", 0.0, 0.8333, 0.171], ["Ga", 1.0, 0.3333, 0.171], ["N", 0.0, 0.5, 0.185], ["N", 0.1667, 0.8333, 0.185], ["N", 0.0, 0.0, 0.185], ["N", 0.1667, 0.3333, 0.185], ["N", 0.3333, 0.6667, 0.185], ["N", 0.3333, 0.1667, 0.185], ["N", 0.5, 0.5, 0.185], ["N", 0.6667, 0.8333, 0.185], ["N", 0.5, 0.0, 0.185], ["N", 0.6667, 0.3333, 0.185], ["N", 0.8333, 0.6667, 0.185], ["N", 0.8333, 0.1667, 0.185], ["Ga", 0.0, 0.5, 0.2279], ["Ga", 0.1667, 0.8333, 0.2279], ["Ga", 0.0, 0.0, 0.2279], ["Ga", 0.1667, 0.3333, 0.2279], ["Ga", 0.3333, 0.6667, 0.2279], ["Ga", 0.3333, 0.1667, 0.2279], ["Ga", 0.5, 0.5, 0.2279], ["Ga", 0.6667, 0.8333, 0.2279], ["Ga", 0.5, 0.0, 0.2279], ["Ga", 0.6667, 0.3333, 0.2279], ["Ga", 0.8333, 0.6667, 0.2279], ["Ga", 0.8333, 0.1667, 0.2279], ["N", 0.1667, 0.6667, 0.242], ["N", 0.3333, 1.0, 0.242], ["N", 0.1667, 0.1667, 0.242], ["N", 0.3333, 0.5, 0.242], ["N", 0.5, 0.8333, 0.242], ["N", 0.5, 0.3333, 0.242], ["N", 0.6667, 0.6667, 0.242], ["N", 0.8333, 1.0, 0.242], ["N", 0.6667, 0.1667, 0.242], ["N", 0.8333, 0.5, 0.242], ["N", 0.0, 0.8333, 0.242], ["N", 1.0, 0.3333, 0.242], ["H", 0.3333, 1.0, 0.2644], ["H", 0.1667, 0.1667, 0.2644], ["H", 0.3333, 0.5, 0.2644], ["H", 0.5, 0.8333, 0.2644], ["H", 0.6667, 0.6667, 0.2644], ["H", 0.6667, 0.1667, 0.2644], ["H", 0.8333, 0.5, 0.2644], ["H", 0.0, 0.8333, 0.2644], ["H", 1.0, 0.3333, 0.2644], ["O", 0.8382, 0.0276, 0.9095], ["Al", 0.508, 0.5122, 0.6992], ["O", 0.695, 0.8368, 0.7564], ["Al", 0.3374, 0.676, 0.7213], ["O", 0.4163, 0.8422, 0.702], ["Al", 0.5083, 0.0436, 0.8221], ["O", 0.3864, 0.3351, 0.7086], ["Al", 0.5749, 0.8935, 0.7696], ["O", 0.476, 0.1772, 0.9209], ["O", 0.3308, 0.339, 0.9207], ["O", 0.0642, 0.8345, 0.7059], ["Al", 0.0826, 0.986, 0.8818], ["Al", 0.4962, 0.0422, 0.8951], ["O", 0.8484, 0.0435, 0.6999], ["Al", 0.284, 0.2864, 0.6747], ["Al", 0.6733, 0.6592, 0.9408], ["Al", 0.7681, 0.0771, 0.821], ["O", 0.5679, 0.5847, 0.7386], ["O", 0.2752, 0.1159, 0.9621], ["Al", 0.9479, 0.5192, 0.7677], ["O", 0.5858, 0.9445, 0.8069], ["O", 0.7885, 0.761, 0.908], ["Al", 0.717, 0.2142, 0.7396], ["O", 0.6582, 0.495, 0.6968], ["Al", 0.2499, 0.0391, 0.782], ["Al", 0.271, 0.6142, 0.7782], ["O", 0.2751, 0.1459, 0.7519], ["Al", 0.2658, 0.646, 0.8399], ["Al", 0.0522, 0.3165, 0.8516], ["O", 0.4855, 0.5098, 0.8562], ["O", 0.501, 0.3041, 0.869], ["O", 0.762, 0.7738, 0.7087], ["Al", 0.1198, 0.1253, 0.7354], ["O", 0.2071, 0.7747, 0.8368], ["O", 0.111, 0.6121, 0.7885], ["P", 0.7073, 0.7159, 0.7397], ["O", 0.7964, 0.6252, 0.9602], ["O", 0.7451, 0.1961, 0.702], ["O", 0.9501, 0.3103, 0.8842], ["O", 0.6326, 0.4477, 0.8241], ["Al", 0.8429, 0.5057, 0.9447], ["O", 0.0003, 0.6417, 0.7405], ["Al", 0.1517, 0.9909, 0.6791], ["O", 0.5312, 0.8946, 0.9076], ["O", 0.4539, 0.4496, 0.6592], ["O", 0.1287, 0.4967, 0.8542], ["O", 0.2075, 0.8756, 0.6583], ["P", 0.5007, 0.3913, 0.8422], ["Al", 0.8917, 0.6893, 0.8912], ["Al", 0.8666, 0.0242, 0.7612], ["O", 0.2113, 0.5041, 0.7469], ["O", 0.7716, 0.122, 0.9602], ["Al", 0.1092, 0.7589, 0.8046], ["O", 0.6964, 0.3682, 0.6553], ["Al", 0.8092, 0.148, 0.8896], ["O", 0.1878, 0.3648, 0.6575], ["P", 0.4808, 0.7566, 0.8924], ["O", 0.292, 0.6191, 0.9589], ["Al", 0.0042, 0.4966, 0.8829], ["O", 0.6797, 0.1881, 0.8248], ["O", 0.933, 0.9325, 0.8579], ["O", 0.7632, 0.0357, 0.8591], ["Al", 0.82, 0.8934, 0.6794], ["O", 0.1293, 0.0509, 0.8074], ["O", 0.0634, 0.8129, 0.8839], ["O", 0.3411, 0.0584, 0.6999], ["O", 0.6118, 0.768, 0.8749], ["Al", 0.8309, 0.3514, 0.8238], ["O", 0.4047, 0.7604, 0.7575], ["O", 0.384, 0.0406, 0.8001], ["O", 0.378, 0.2999, 0.8223], ["O", 0.8858, 0.52, 0.6911], ["Al", 0.4883, 0.7862, 0.6722], ["O", 0.5083, 0.5529, 0.9616], ["O", 0.6758, 0.1596, 0.9063], ["O", 0.7134, 0.3408, 0.9596], ["Al", 0.3265, 0.0078, 0.9413], ["O", 0.9744, 0.9443, 0.6582], ["Al", 0.473, 0.3269, 0.9071], ["O", 0.8566, 0.994, 0.8016], ["P", 0.8651, 0.1838, 0.6888], ["O", 0.1295, 0.219, 0.8559], ["Al", 0.4167, 0.2016, 0.7249], ["O", 0.8634, 0.1801, 0.6556], ["Al", 0.0435, 0.6598, 0.7026], ["Al", 0.0468, 0.3553, 0.7378], ["Al", 0.1816, 0.1876, 0.9414], ["Al", 0.252, 0.8934, 0.8684], ["O", 0.4432, 0.634, 0.6983], ["Al", 0.1806, 0.5216, 0.6674], ["Al", 0.1686, 0.6604, 0.9425], ["O", 0.0252, 0.1991, 0.7525], ["O", 0.3388, 0.6646, 0.6514], ["Al", 0.956, 0.9243, 0.8186], ["O", 0.7151, 0.8311, 0.9593], ["O", 0.4965, 0.9559, 0.6544], ["O", 0.983, 0.9622, 0.7481], ["O", 0.1163, 0.0646, 0.9142], ["O", 0.8865, 0.4839, 0.8515], ["O", 0.3164, 0.9314, 0.9061], ["O", 0.7195, 0.0677, 0.7577], ["Al", 0.2247, 0.1646, 0.8364], ["O", 0.1389, 0.6016, 0.9074], ["O", 0.4883, 0.0353, 0.961], ["Al", 0.6245, 0.6102, 0.8805], ["O", 0.4471, 0.0002, 0.8584], ["O", 0.201, 0.3431, 0.961], ["O", 0.8056, 0.6347, 0.6548], ["O", 0.271, 0.1459, 0.6532], ["O", 0.9997, 0.072, 0.9627], ["O", 0.3421, 0.615, 0.8109], ["O", 0.7755, 0.6432, 0.8611], ["Al", 0.8327, 0.0066, 0.9471], ["Al", 0.3461, 0.4933, 0.9412], ["O", 0.0418, 0.5185, 0.6508], ["O", 0.8946, 0.3565, 0.7511], ["Al", 0.0021, 0.8081, 0.7441], ["O", 0.9473, 0.7531, 0.8157], ["O", 0.4469, 0.6327, 0.9126], ["O", 0.0031, 0.544, 0.9614], ["O", 0.5681, 0.2238, 0.741], ["O", 0.3712, 0.7288, 0.8702], ["O", 0.9286, 0.2625, 0.8224], ["O", 0.8406, 0.4775, 0.7981], ["O", 0.1752, 0.6107, 0.7005], ["O", 0.6613, 0.8313, 0.658], ["O", 0.229, 0.04, 0.8593], ["P", 0.7604, 0.5023, 0.674], ["Al", 0.8156, 0.5754, 0.8292], ["Al", 0.6433, 0.1704, 0.9441], ["O", 0.8786, 0.5375, 0.9075], ["Al", 0.3701, 0.9436, 0.6797], ["O", 0.6064, 0.5084, 0.9125], ["O", 0.8187, 0.7015, 0.7564], ["O", 0.1374, 0.8625, 0.7728], ["Al", 0.7903, 0.9067, 0.88], ["O", 0.1414, 0.134, 0.6979], ["O", 0.004, 0.3082, 0.7005], ["O", 0.2072, 0.8302, 0.9584]]}, "definitions": "The barrier for holes is the channel's valence edge less the insulator's, and that for electrons is the insulator's conduction edge less the channel's. By our own rule, the glass's valence edge passes over one filled level for every 20 anions, which in oxides usually puts it 0.2 to 0.7 eV under the highest, and with nitrogen can put it further. Its conduction edge passes over up to as many empty levels that are spread over fewer than ten atoms.", "run_times": ["r²SCAN and HSE06 on the channel's crystal (4 atoms): 11 s on 16 vCPUs (Intel Xeon).", "melt, quench and vibrations of the glass with PET-MAD, 6 runs (125 atoms): 2,635 to 2,903 s each on 4 vCPUs (AMD EPYC).", "r²SCAN relaxation of the glass in the DFT code, 6 runs (125 atoms): 137 to 441 s each on 16 vCPUs (AMD EPYC, Intel Xeon).", "levels of the glass in the DFT code, once with HSE06 and twice with dielectric-dependent PBE0, 6 runs (125 atoms): 183 to 365 s each on 16 vCPUs (AMD EPYC, Intel Xeon).", "melt and quench of the insulator on the channel with PET-MAD, 10 runs (307 atoms): 667 to 1,964 s each on 16 vCPUs (AMD EPYC, Intel Xeon).", "r²SCAN relaxation of the stack in the DFT code, 10 runs (397 atoms): 313 to 901 s each on 16 vCPUs (AMD EPYC, Intel Xeon)."]}